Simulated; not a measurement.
{"formula": "ZrSi2O6", "space_group": "C2/c", "property": "quasiparticle band gap", "method": {"name": "G₀W₀ from r²SCAN, without phonons or spin–orbit coupling, but for the values that name the coupling", "program": "dft", "known_error": "In our tests on 47 oxides of early transition metals, G₀W₀ from r²SCAN was nearly always too wide: by 0.3 eV on average against ten band gaps, and by 1.2 against 37 edges of absorption. With Ti, V or Cr that is probably partly because our basis is incomplete."}, "notes": ["Those differ slightly, which adds to the error of any difference between the runs, and can by itself fail a check.", "For the gap with spin–orbit coupling, each band edge is moved as the coupling moves it in r²SCAN.", "Excitons absorb light below this gap: by some tens of meV in a covalent semiconductor, by up to several tenths of an eV in an oxide, and by 1 to 4 eV where molecular ions or separate groups, such as NO₂⁻ or VO₄³⁻, hold them.", "The DFT code gives the quasiparticle levels, and our own scripts extrapolate them in plane waves and k-points and interpolate them onto a denser mesh of k-points.", "Coordinates of k are in the reciprocal axes of the conventional cell."], "structure": {"cell": {"a": 9.901, "b": 9.202, "c": 5.373, "beta": 109.2}, "sites": [["Zr", "4e", 0, 0.1175, 0.25], ["Si", "8f", 0.2011, 0.4208, 0.2432], ["O", "8f", 0.1228, 0.0643, 0.6418], ["O", "8f", 0.1447, 0.2553, 0.2124], ["O", "8f", 0.1442, 0.4998, 0.9595]], "relaxed_in": "r²SCAN", "starting_structure": "a calculated one from the Alexandria database"}, "values": {"band_gap_eV": 8.28, "gap_type": "indirect", "valence_top_at": "Γ", "conduction_bottom_at": "near k = (0.42, 0.12, −0.33)", "least_direct_gap_eV": 8.43, "least_direct_gap_at": "Γ", "numerical_error_eV": 0.08, "quasiparticle_weight_at_valence_top": 0.79, "quasiparticle_weight_at_conduction_bottom": 0.82, "gap_between_the_same_states_in_r²SCAN_eV": 5.6, "gap_between_the_same_states_with_bare_exchange_eV": 16.8, "band_gap_with_spin_orbit_eV": 8.28, "least_direct_gap_with_spin_orbit_eV": 8.42}, "ground_state": {"method": "r²SCAN", "program": "dft", "energy_above_hull_meV_per_atom": 58, "band_gap_eV": 5.59, "magnetic_order": "none"}, "notes_on_the_results": {"notes": ["In r²SCAN the valence-band top lies elsewhere, at the zone-boundary point k = (1, 0, 0). G₀W₀ puts the band there 0.07 eV below its own top.", "On 32 k-points, with the screening and the empty bands cut off at 100 eV, G₀W₀'s gap is an unconverged 7.95 eV. Extrapolating the mesh, from 16 and 32 points, changes that by 0.00 eV. Extrapolating the basis, by runs with harder PAW files and cutoffs of up to 260 eV on a coarser mesh, and by a remainder that is fitted to higher cutoffs in small cells, changes it by +0.33 eV. An edge lies between the mesh's points, where the correction is interpolated. The numerical error is about ±0.08 eV, mostly from the basis.", "Leaving out phonons usually makes so wide a gap wider than the real one, but G₀W₀ itself can fall short here, and the two errors then partly cancel: against measured gaps with the phonons' narrowing removed, G₀W₀ from r²SCAN was 0.3 eV too narrow in MgO and 0.9 in LiF.", "Spin–orbit coupling changes r²SCAN's gap by under 0.02 eV."]}, "run_times": {"this_property": ["G₀W₀@r²SCAN quasiparticle energies with their ground state, 2 runs (18 atoms, 581 bands, 100 eV screening cutoff): 7 s (2 k-points) and 30 s (16 k-points) on 4 vCPUs (AMD EPYC).", "G₀W₀@r²SCAN quasiparticle energies with their ground state (18 atoms, 32 k-points, 581 bands, 100 eV screening cutoff): 17 s on 16 vCPUs (AMD EPYC).", "G₀W₀@r²SCAN quasiparticle energies with their ground state, 2 runs (18 atoms, 2 k-points): 53 s (621 bands, 105 eV screening cutoff) and 2.4 min (1,169 bands, 165 eV screening cutoff) on 4 vCPUs (AMD EPYC).", "G₀W₀@r²SCAN quasiparticle energies with their ground state (18 atoms, 2 k-points, 2,257 bands, 260 eV screening cutoff): 4.6 min on 16 vCPUs (AMD EPYC).", "r²SCAN single point with band energies, 2 runs (18 atoms, 45 k-points): 7 s (bands at 9 k-points) and 10 s (bands at 2 k-points) on 4 vCPUs (Intel Xeon).", "r²SCAN+SOC single point with band energies (18 atoms, 45 k-points, with a search for the band edges over many further k-points): 3 s on one H100 GPU.", "Together these used 94 vCPU-minutes and 3 s of an H100."]}}